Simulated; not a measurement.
{"formula": "Eu7H12Br2", "space_group": "P-6", "property": "band gap", "method": {"name": "HSE06, without phonons or spin–orbit coupling", "program": "our DFT code", "known_error": "In our tests on three rock-salt chalcogenides of divalent europium, HSE06's gap was 1 to 1.5 eV narrower than the measured one, and we have no test on its other compounds."}, "notes": ["With divalent europium this gap depends on the code: VASP's is usually about 0.3 eV narrower than our DFT code's.", "HSE06's band edges were sought on its k-mesh, at points where the ground state's bands lie at or near their edges, and where its own levels pointed to a narrower gap. So a place that symmetry doesn't fix is usually taken from those bands, and is only rough.", "HSE06 with spin–orbit coupling isn't set up here for magnets.", "Coordinates of k are in the reciprocal axes of the conventional cell.", "The remaining notes are on the crystal's structure and ground state.", "r²SCAN can make the volume of a compound of divalent Eu 5% too small.", "r²SCAN puts europium's filled 4f states too high, so the real gap may be much wider than r²SCAN's.", "r²SCAN can choose the wrong magnetic order, or give one to a crystal that really has none."], "values": {"band_gap_eV": 2.39, "gap_type": "direct", "valence_top_at": "near k = (0.11, 0.22, 0)", "conduction_bottom_at": "near k = (0.11, 0.22, 0)", "least_direct_gap_eV": 2.39, "band_gap_with_spin_orbit_eV": null}, "structure": {"cell": {"a": 9.763, "c": 3.895}, "sites": [["Eu", "1a", 0, 0, 0], ["Eu", "3j", 0.4045, 0.1011, 0], ["Eu", "3k", 0.108, 0.7153, 0.5], ["H", "3j", 0.1234, 0.2749, 0], ["H", "3j", 0.4261, 0.3661, 0], ["H", "3k", 0.0511, 0.4377, 0.5], ["H", "3k", 0.2134, 0.1078, 0.5], ["Br", "1c", "1/3", "2/3", 0], ["Br", "1f", "2/3", "1/3", 0.5]], "relaxed_in": "r²SCAN", "starting_structure": "a guess, made by putting other elements into another crystal's structure, and relaxing or resizing it with learned potentials"}, "ground_state": {"method": "r²SCAN", "program": "our DFT code", "energy_above_hull_meV_per_atom": 1, "band_gap_eV": 0.77, "magnetic_order": "ferromagnetic"}, "notes_on_the_results": {"notes": ["Both edges belong to the majority spin.", "The valence bands are as high at M, to within 0.01 eV.", "The conduction bands are as low at a point near k = (0.5, 0, 0.33), to within 0.01 eV."]}, "run_times": {"this_property": ["Our DFT code, HSE06 single point with band energies (21 atoms, 54 k-points, bands at 8 k-points, spin-polarised): 5.9 min on 16 vCPUs (Intel Xeon)."]}}